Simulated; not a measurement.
{"formula": "Ge3Se2I2", "space_group": "C2/m", "property": "refractive index and optical absorption", "method": {"name": "r²SCAN+rVV10 by independent particles, moved to HSE06's gap, without excitons, local fields, phonons or spin–orbit coupling", "program": "dft", "known_error": "In our tests on 54 crystals with direct gaps over 1.2 eV, it missed the refractive index measured below the gap by 3% on average, while Abbe numbers were about a quarter too high, and absorption near the edge was often only half the measured."}, "notes": ["Local fields would lower the index and the absorption most for light polarised perpendicular to its layers. In our tests on four layered semiconductors, that index less the one within the layers was 0.2 to 0.6 too high, so a large birefringence may be half the real one, and a small one many times too small or of the wrong sign. If p, d or f levels of I form a band edge, spin–orbit coupling mixes them, which can shrink the spread between polarisations.", "The onsets share the error of HSE06's gap. In our tests on 150 semiconductors to which it gave 1 to 4 eV, HSE06 missed the measured gap by 0.3 eV on average, and was up to about 1 eV too narrow in ionic ones.", "Coordinates of k are in the reciprocal axes of the conventional cell."], "caution": "The crystal's structure or ground state is in some doubt; see the notes after the results.", "structure": {"cell": {"a": 13.218, "b": 4.061, "c": 7.563, "beta": 98.97}, "sites": [["Ge", "2a", 0, 0, 0], ["Ge", "4i", 0.2528, 0, 0.7944], ["Se", "4i", 0.3706, 0, 0.096], ["I", "4i", 0.1163, 0, 0.3662]], "relaxed_in": "r²SCAN+rVV10", "starting_structure": "a guess, made by putting other elements into a known structure and scaling its cell"}, "values": {"refractive_index_at_long_wavelengths": 3.87, "electronic_permittivity": 14.9, "refractive_index_at_589_nm": 5.3, "refractive_index_at_589_nm_by_polarisation": {"nearly perpendicular to the ab plane": 4.09, "along b": 5.85, "at 8° from a": 5.89}, "birefringence_at_long_wavelengths": 0.938, "birefringence_at_589_nm": 1.804, "abbe_number": null, "onset_of_direct_absorption_at_1_per_μm_eV": 1.24, "onset_above_band_gap_eV": 0.1, "onset_of_direct_absorption_at_10_per_μm_eV": 1.62, "direct_absorption_at_589_nm_per_μm": 29, "efficiency_of_an_ideal_solar_cell_0.5_μm_thick_by_direct_absorption_percent": 30.2}, "ground_state": {"method": "r²SCAN+rVV10", "program": "dft", "energy_above_hull_meV_per_atom": 61, "magnetic_order": "none"}, "notes_on_the_results": {"notes": ["Every transition is moved up by 0.26 eV, which makes the least direct gap 1.17 eV, as in HSE06. The band gap in HSE06 is 1.13 eV, and without phonons nothing is absorbed between the two.", "The transition across r²SCAN+rVV10's least direct gap, at a point near k = (0.93, 0, 0.05), is allowed: its Kane energy 2|p|²/m is 1.10 eV, as a mean over polarisations.", "Some polarisation reaches 1 per μm at 1.18 eV, and at 1.82 eV all of them do, a spread of 0.64 eV. The first polarisation lies at 17° from a and the last nearly perpendicular to the ab plane, 83° apart.", "Up to 8 eV, the mean ε₂, smoothed by 0.1 eV, has a peak of 25 at 2.4 eV.", "Light of 589 nm lies above the direct gap, so the index there is the real part of a complex one, which we haven't tested and which can change fast with the wavelength. The mean index doesn't rise from 656 nm to 486, where it is 4.99 and 4.10, so it has no Abbe number.", "Sunlight (AM1.5G) offers 43.2 mA/cm² above the band gap of 1.13 eV, of which a film 500 nm thick on a mirror, with no reflection at its front, absorbs 39.0. With only the radiative loss of a perfect absorber with that gap, a film's efficiency would be 30.2%.", "The remaining notes are on the crystal's structure and ground state.", "At its size, the gap in r²SCAN+rVV10 is typically 20 to 40% too narrow, by our tests, and can be under half the real one."]}, "run_times": {"this_property": ["HSE06 single point with band energies (7 atoms, 80 k-points, bands at 5 k-points): 36 s on 16 vCPUs (Intel Xeon).", "r²SCAN+rVV10 single point with independent-particle optics (7 atoms, 200 k-points, 100-point k-mesh for the optics, 90 bands, k·p interpolation between the k-points): 87 s on 4 vCPUs (Intel Xeon).", "r²SCAN+rVV10 single point with independent-particle optics (7 atoms, 200 k-points, 1 k-point for the optics, 12 empty bands): 55 s on 4 vCPUs (Intel Xeon).", "Together these used 19 vCPU-minutes."]}}